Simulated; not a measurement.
{"formula": "LaEuH5", "space_group": "I4_1md", "property": "magnetic ground state among collinear orders", "method": {"name": "r²SCAN", "program": "dft", "known_error": "On compounds whose moments are Eu's in our tests, it told rightly whether a magnet has a net moment or is an antiferromagnet in 40 of 65, gave a net moment to 25 of the 51 antiferromagnets, and gave moments to all 6 that have no magnetic order. Its competing phases and elements may have used any of our builds. Put on one zero, their energies agreed within 0.13 meV per atom in nine of ten, but about one magnetic run in fifty ended in another state."}, "notes": ["The moments are spins alone, and a site's is that within a sphere whose radius is about 0.4 of its atom's shortest bond.", "The polarisation is averaged over about 0.1 eV.", "r²SCAN can make the volume of a compound of divalent Eu 5% too small.", "r²SCAN can choose the wrong magnetic order in a metal."], "caution": "Some of these results are doubtful; see the notes after them.", "structure": {"cell": {"a": 5.611, "c": 11.052}, "sites": [["La", "4a", 0, 0, 0], ["Eu", "4a", 0, 0, 0.4732], ["H", "4a", 0, 0, 0.2314], ["H", "16c", 0.2197, 0.2479, 0.8612]], "relaxed_in": "r²SCAN", "starting_structure": "a calculated one, made by putting other elements into a structure from the Materials Project or the Crystallography Open Database and relaxing it with the learned potential PET-OMat"}, "values": {"magnetic_order": "ferromagnetic", "kind_of_order_is_decided_in_this_method": true, "net_moment_μB_per_formula_unit": 6.91, "magnetisation_T": 0.93, "site_moments_μB": {"Eu": 6.57}, "spin_polarisation_at_fermi_level_percent": 87, "list_of_orders": [{"order": "parallel spins", "energy_meV_per_magnetic_atom": 0}, {"order": "spins opposed in 1/4 of the Eu–Eu pairs at 3.94 Å, half of the other Eu–Eu pairs at 5.61 Å and half of the bridged Eu–Eu pairs at 5.61 Å", "energy_meV_per_magnetic_atom": 5.3}, {"order": "spins opposed in half of the Eu–Eu pairs at 3.94 Å, all of the other Eu–Eu pairs at 5.61 Å and none of the bridged Eu–Eu pairs at 5.61 Å", "energy_meV_per_magnetic_atom": 6.9}, {"order": "spins opposed in all of the Eu–Eu pairs at 3.94 Å, none of the other Eu–Eu pairs at 5.61 Å and none of the bridged Eu–Eu pairs at 5.61 Å", "energy_meV_per_magnetic_atom": 15.1}]}, "ground_state": {"method": "r²SCAN", "program": "dft", "energy_above_hull_meV_per_atom": 0}, "notes_on_the_results": {"notes": ["By their coarse meshes of k-points, the list's energies can be several meV off.", "This is the lowest state found from eight collinear starts. The list's distances and energies, per Eu, are from rougher runs with fewer k-points, on the structure relaxed from parallel spins. With the full k-points, and relaxed only where that promised a gain, the best other state lies 5.2 meV per Eu higher. The list leaves out further states, from +7.5 up.", "r²SCAN puts europium's filled 4f states too high, which often closes a gap, and then makes its magnetic order and spin polarisation unreliable. In that functional the crystal's electrons nearly fill whole bands, so the real one may well be a semiconductor."]}}